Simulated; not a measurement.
{"formula": "Sc5SeS4", "space_group": "R-3m", "property": "electron–phonon coupling and superconductivity", "method": {"name": "Harmonic phonons and their coupling to the electrons by linear response in r²SCAN, without spin–orbit coupling, and then the isotropic Eliashberg equations, with an assumed μ* of 0.13, the conventional value (arXiv:cond-mat/9604124), which we take at the phonons' root mean square energy", "program": "dft", "known_error": "In our tests on 39 superconductors it gave 0.3 to 5.5 times the measured transition temperature, and typically 1.3 times, on 20 its λ was typically 1.5 times the value inferred from experiment, and a few metals that hardly superconduct, or don't, got transitions of up to 12 K."}, "notes": ["The mesh of phonons stands for a supercell 15 Å wide. The electrons' smearing of 0.4 eV, with which the phonons were calculated, can hide a weak charge-density wave. For the sums over the Fermi surface, the phonons and their coupling were interpolated onto a much denser mesh.", "Spin fluctuations are left out, and if they are strong here they would lower the transition, or remove it.", "Our own script gets the gap at 0 K, which is Δ and not 2Δ, from the isotropic transition by Mitrović's fit, the coherence length from that gap, and the penetration depth from λ and the plasma energy, as means over directions for a crystal without defects."], "structure": {"cell": {"a": 3.717, "c": 45.606}, "sites": [["Sc", "3a", 0, 0, 0], ["Sc", "6c", 0, 0, 0.2045], ["Sc", "6c", 0, 0, 0.3995], ["Se", "3b", 0, 0, 0.5], ["S", "6c", 0, 0, 0.098], ["S", "6c", 0, 0, 0.3006]], "relaxed_in": "r²SCAN", "starting_structure": "a calculated one from the Alexandria database"}, "values": {"electron_phonon_coupling_lambda": 0.84, "lambda_by_the_element_that_moves": {"Sc": 0.59, "Se": 0.1, "S": 0.15}, "three_lowest_branches_share_of_lambda_percent": 33, "most_strongly_coupled_share_of_the_zone_that_gives_half_of_lambda_percent": 41, "superconducting_temperature_K": 7.9, "superconducting_temperature_at_other_mu_star_K": {"0.10": 9.9, "0.16": 6.1}, "superconducting_temperature_anisotropic_K": 8.3, "superconducting_temperature_by_mcmillans_formula_K": 8.2, "superconducting_temperature_by_allen_and_dynes_formula_K": 8.5, "superconducting_gap_meV": 1.3, "gap_spread_percent": 46, "london_penetration_depth_nm": 54, "coherence_length_nm": 49, "sommerfeld_coefficient_with_phonon_enhancement_mJ_per_K2_per_mol_of_formula_units": 25, "states_of_both_spins_at_fermi_level_per_eV_per_atom": 0.58, "plasma_energy_eV": 4.9, "root_mean_square_fermi_speed_1e6_m_per_s": 0.54, "coupling_weighted_logarithmic_mean_phonon_energy_meV": 16, "coupling_weighted_root_mean_square_phonon_energy_meV": 19, "lambda_times_mean_square_phonon_energy_meV2": 320, "phonon_energy_below_which_half_of_lambda_lies_meV": 16, "highest_phonon_energy_meV": 42}, "ground_state": {"method": "r²SCAN", "program": "dft", "energy_above_hull_meV_per_atom": 33, "magnetic_order": "none"}, "notes_on_the_results": {"notes": ["The anisotropic transition temperature is from equations that let the gap vary over the Fermi surface, and follow the density of states away from the Fermi level. At a quarter of that temperature, the middle 90% of the states at the Fermi level have gaps of 0.94 to 1.54 meV, a spread of 46% of their mean.", "With an eighth of the points on the mesh for the Fermi surface, λ comes out 8% lower, and the transition 1.4 K lower. That is usually mostly the coarser mesh's own error, and no error bar. The full mesh's density of states is within 3% of the converged one. The phonons' own mesh wasn't refined. At q = (0, 0, 1.5) and q = (0.5, 0, 0.5) in the reciprocal axes of the cell that is given, where a distortion would double the primitive cell, the phonons are merely interpolated, so an instability there could be missed."]}, "run_times": {"this_property": ["r²SCAN single point, 2 runs (10 atoms): 3 s (64 k-points) and 11 s (675 k-points) on 4 vCPUs (Intel Xeon 6975P-C).", "r²SCAN relaxation (10 atoms, 200 k-points, 4 steps): 20 s on 4 vCPUs (Intel Xeon).", "r²SCAN DFPT electron–phonon coupling with its ground state, Boltzmann resistivity and Eliashberg equations (10 atoms, 128 k-points, 16-point q-mesh, 3,456-point fine k- and q-mesh): 2.4 h on 60 vCPUs (Intel Xeon).", "Together these used 144 vCPU-hours."]}}